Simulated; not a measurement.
{"property": "the formation energy and dipole of a step, from a vicinal face", "crystal": "fcc Cu", "terrace": "(100)", "step": "the step along [011]", "vicinal_face": "(5 -1 1)", "PBEsol_sizes_ang": {"terraces' width": 6.31, "step's period": 2.52, "step's height": 1.78}, "series": ["The step along [011] on Cu(100), by the terraces' width", "The step along [011] between (100) terraces, on the (5 -1 1) faces of fcc crystals, by the crystal"], "method": "Plane-wave PAW DFT in VASP 6.6.1, in r²SCAN+rVV10, PBEsol, RPBE and LDA, with the dataset Cu (made for PBE), a cutoff of 400 eV and 0.3 eV of first-order Methfessel–Paxton smearing, from which the energies are extrapolated to none. In rVV10, b is 11.95. PBEsol relaxed the atoms, keeping their symmetry, until no force passed 0.007 eV/Å, with rough real-space projectors and 48 k-points in the whole zone. Each method's energy is a single point on that structure, stretched to the method's own bulk lattice, on 225 k-points in PBEsol and as dense a mesh in the others. Each slab's energy includes a small correction for the truncation of its Ewald sum. The runs have no spin. There is no spin–orbit, zero-point or thermal term. No reconstruction was tried, though some real faces and edges have one.", "definitions": "A vicinal face is a regular staircase of terraces and steps, each one layer high. The step's energy is the face's energy less that of its terraces, for each period or length of step, so it includes the steps' interaction at this spacing. The terraces' part is read from a straight line through the energies of relaxed flat slabs of 4 to 15 layers, whose single points have 1936 k-points, at as many Cu atoms for the area projected on the terrace. That fit, and the mean that gives the terrace's work function, weight the thicker slabs more. The dipole is the fall in the work function from the flat terrace's, times the face's area for each period of step and the vacuum's permittivity, and is positive with its positive end outward. Each slab was cut from the bulk crystal with a centre of inversion, so that its two faces are alike, and no atom is held. Lengths are in Å, and atoms are listed from the outermost in. Neighbours are those within 3.03 Å as cut. An atom's move and the mean change in its distances to them are from the slab as cut. Its d centre is the mean energy of its filled d states, relative to the Fermi level.", "known_errors": "This method missed our check against 13 measured step energies, some of which are free energies at high temperature. r²SCAN+rVV10's median error was 17% (PBEsol 11%, LDA 14%, RPBE 41%), within our mark of 20%, but only 61% of clearly different pairs came in the right order, where we asked for 80%. Its eight values on Cu, Ag, Pt and Pb were all within 20%, and two on TiN(100) within 31%. On Nb(110) it was five times the measured value, whose surface probably held oxygen. Its dipoles were 28% under the measured one on Cu(111), and 76% under on Pt(111). In PBEsol tests, steps' energies on Cu(111), Cu(100), Ru(0001), Mo(110) and Ir(111) stayed within ±1.5% in slabs 16 to 24 Å thick. Al's were up to 17% higher at 18 Å than at 24 Å with a denser k-mesh and wider smearing, and their dipoles were up to 3.5 times as large, or of the other sign. From 24 to 36 Å, four of Al's then stayed within ±3%, though their dipoles still moved by 10 to 28%. One on Ir(110) varied by ±9% from 18 to 30 Å, one on Pb(100) by ±10% from 18 to 24 Å, and one on Pb(111) by ±13% from 18 to 36 Å. On wide terraces of Cu and Ag, a k-mesh 1.7 times as dense each way moved them by 1 to 3%. Relaxing in each method moved those on Cu, Ru, Mo and TiN(100) by at most 0.5%. None of 13 steps found a lower structure when shaken in a cell twice as long.", "step_energy_meV_per_period": {"r²SCAN+rVV10": 186, "PBEsol": 173, "RPBE": 128, "LDA": 184}, "step_energy_meV_per_ang": {"r²SCAN+rVV10": 73.5, "PBEsol": 68.7, "RPBE": 49.1, "LDA": 73.8}, "agreement": "The methods agree on its sign, and their range is 35% of their mean.", "changes_in_PBEsol's_energy_per_period_in_numerical_checks": {"a slab about 13 Å thick in place of 18": "-1 meV (0%)", "a k-mesh about 1.25 times as coarse each way": "+3 meV (2%)", "the two flat slabs of the nearest thicknesses in place of the line through all": "+1 meV (1%)"}, "vicinal_face's_surface_energy_J_per_m2": {"r²SCAN+rVV10": 2.098, "PBEsol": 1.889, "RPBE": 1.295, "LDA": 2.079}, "vicinal_face's_work_function_eV": {"r²SCAN+rVV10": 4.55, "PBEsol": 4.57, "RPBE": 4.26, "LDA": 4.83}, "step_dipole_debye_per_period": {"r²SCAN+rVV10": 0.029, "PBEsol": 0.03, "RPBE": 0.023, "LDA": 0.03}, "change_in_PBEsol's_dipole_on_the_thinner_slab": "-0.009 debye (30%)", "in_PBEsol": {"missing_neighbours_per_period_beyond_the_terraces'": 1.0, "estimate_from_the_terrace's_energy_and_square_roots_of_neighbour_counts_meV_per_period": 186, "fall_in_the_step's_energy_by_relaxation_meV_per_period": 29, "slab": {"face": "(5 -1 1)", "atoms": {"Cu": 25}, "thickness_in_the_terrace's_layers": 10.0, "cell_ang": [[2.524, 0.0, 0.0], [1.262, 6.558, 0.0], [0.0, 0.0, 28.5]], "upper_face's_atoms_that_lack_neighbours": ["Cu at 2.52 2.89 22.37; 7 neighbours; moved by +0.00 -0.02 -0.12; bonds -1.8%; d centre -2.40 eV", "Cu at 2.52 0.49 21.76; 8 neighbours; moved by +0.00 +0.01 -0.05; bonds -1.0%; d centre -2.44 eV", "Cu at 1.26 4.64 21.17; 10 neighbours; moved by +0.00 +0.03 +0.05; bonds -0.1%; d centre -2.66 eV"]}}, "terrace's_surface_energy_J_per_m2": {"r²SCAN+rVV10": 1.994, "PBEsol": 1.789, "RPBE": 1.225, "LDA": 1.971}, "terrace's_work_function_eV": {"r²SCAN+rVV10": 4.61, "PBEsol": 4.64, "RPBE": 4.31, "LDA": 4.9}, "bulk_lattices_ang": {"r²SCAN+rVV10": {"a": 3.571}, "PBEsol": {"a": 3.57}, "RPBE": {"a": 3.677}, "LDA": {"a": 3.528}}, "doubts": ["Some of these results are doubtful; see the notes after them."], "notes_on_the_results": {"doubts": ["The thinner slab moves PBEsol's dipole of 0.030 debye by 0.009, so the dipoles are only rough."]}, "run_times": ["r²SCAN+rVV10 fit of a bulk lattice, in VASP (1 atoms): 269 s on 16 vCPUs (AMD EPYC).", "PBEsol fit of a bulk lattice, in VASP (1 atoms): 50 s on 16 vCPUs (AMD EPYC).", "RPBE fit of a bulk lattice, in VASP (1 atoms): 55 s on 16 vCPUs (AMD EPYC).", "LDA fit of a bulk lattice, in VASP (1 atoms): 34 s on 16 vCPUs (AMD EPYC).", "PBEsol relaxation of a slab, in VASP, 14 runs (4 to 25 atoms): 52 to 843 s each on 16 vCPUs (AMD EPYC).", "r²SCAN+rVV10 single point of a slab, in VASP, 14 runs (4 to 25 atoms): 203 to 3,147 s each on 16 vCPUs (AMD EPYC).", "PBEsol single point of a slab, in VASP, 15 runs (4 to 25 atoms): 69 to 929 s each on 16 vCPUs (AMD EPYC).", "RPBE single point of a slab, in VASP, 13 runs (4 to 25 atoms): 66 to 884 s each on 16 vCPUs (AMD EPYC).", "LDA single point of a slab, in VASP, 13 runs (4 to 25 atoms): 57 to 1,353 s each on 16 vCPUs (AMD EPYC)."]}